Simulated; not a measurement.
{"material": "amorphous SiO₂/largely crystalline HfO₂ with an oxide layer of 50% Ba and 50% In", "family": "dipole layers between amorphous silica and largely crystalline hafnia", "design": {"dopant": "In", "codopant": "Ba", "share": 50}, "added_cations_1e14_per_cm2": {"Ba": 3.63, "In": 3.63}, "method": "Learned potentials made this structure. NEP89 quenched the two films, and PET-MAD relaxed them, and then, with every mass set to 25 u, melted the middle of the stack at 5000 K, held it at 3200 K for 4.5 ps, cooled it to 1400 K in 9 ps and then to 100 K, and relaxed it. r²SCAN at 500 eV (PAW, Γ point, dipole correction) then relaxed it for up to 12 steps, towards 0.12 eV/Å. Atoms tagged 0 stayed where the potentials put them, and those tagged 2 moved as one body. The undoped stacks' and crystalline oxides' values were calculated beforehand in the DFT code, with the same PAW files. A threshold shift is the vacuum step of a blank, which is the same stack with a layer of HfO₂, less this stack's.", "check_against_measurements": "This method missed its check: for six elements, differences between mean shifts were 0.32 V off, where 0.25 was allowed and predicting no change gives 0.44. That supports a large change's direction, and not its size. The other quantities are unchecked. No measured shift was compared for Ba. No measured shift was compared for In.", "limits": "There is no silicon channel, gate metal or fixed charge, and the layer was put at the interface by hand. The potentials have no explicit long-range electrostatics. PET-MAD's energies favour large dipoles more than r²SCAN's do, so it probably exaggerates differences between layers. The slab's free faces can set its gap. The melt's height is fixed by an assumed volume for each oxide, which the added thickness mostly repeats.", "note": "This is one small glass. Its step scatters from glass to glass by 0.6 to 1.2 V, depending on the layer, so only the mean of many is a prediction. A state's shares are as the DFT code divides it among the atoms, and another division would give other shares.", "zero_of_the_shifts": "The blank only adds HfO₂ to HfO₂, which should shift nothing, yet its vacuum step lies 0.26 ± 0.05 V from that of the stack with no layer, for an unknown cause. So the zero of these shifts is unsure by about that much, and those from the blank were mostly more negative than the measured ones.", "threshold_shift_of_all_cells_V": {"mean": -0.942, "standard_error": 0.076, "cells": 127, "mean_from_the_stack_with_no_layer": -0.672}, "r2SCAN": {"vacuum_step_hafnia_less_silica_eV": -0.704, "slab_gap_eV": 3.449, "highest_filled_state_shares": {"Si": 0.0, "O": 0.95, "Hf": 0.05, "In": 0.0, "Ba": 0.0}, "lowest_empty_state_shares": {"Si": 0.08, "O": 0.58, "Hf": 0.03, "In": 0.29, "Ba": 0.02}, "threshold_shift_V": -1.698, "largest_force_left_eV_per_angstrom": 0.092, "dopants": {"Ba": {"effective_coordination_number": 6.41, "oxygen_bond_angstrom": 2.738, "share_of_its_oxygens_on_Si": 0.55, "share_of_its_oxygens_on_Hf": 0.68}, "In": {"effective_coordination_number": 4.49, "oxygen_bond_angstrom": 2.085, "share_of_its_oxygens_on_Si": 0.75, "share_of_its_oxygens_on_Hf": 0.31}}, "Si_O_Si_bridges": 37, "oxygens_on_one_Si": 22, "O_O_bonds": 0}, "structure_from_the_learned_potentials": {"cell_angstrom": [10.5, 10.5, 29.0], "elements": "Si O O O O O Si Si Si O O Si O O O O Si O Si O O Si Si O O O Si O O Si O O Si Si O Si O Si O O Si Si Si O O O O O Si O O O O O O O O O Si O O O Si O Si O Si O O O Si O Hf Hf Hf O O O O O O O O O O O O Hf Hf Hf O O Hf Hf Hf O Hf Hf O Hf Hf O O O O O Hf O O O Hf Hf O Hf O O O Hf O Hf O O O O O O O O Hf O O O O O O Hf Hf Hf O Hf O O O O O In O Ba O O In In O Ba O O O In Ba O O Ba", "tags": "111000101110100101011000000101000111100011001001010100101011011010010101222211222112211111121122212121211122111121112212211112222212212122211122111111111111111111", "positions_angstrom": [[9.668, 5.782, 14.498], [9.087, 5.391, 9.795], [5.587, 9.567, 10.424], [1.648, 9.165, 5.572], [3.771, 7.743, 5.195], [7.476, 1.032, 5.836], [5.785, 3.16, 12.946], [8.667, 5.42, 8.249], [4.182, 6.166, 16.561], [6.365, 8.933, 13.019], [6.377, 4.381, 10.433], [5.131, 8.196, 5.982], [1.182, 8.849, 12.668], [7.151, 5.95, 8.129], [3.136, 3.356, 7.138], [3.899, 4.92, 10.856], [9.757, 3.975, 6.226], [5.461, 6.641, 15.679], [4.71, 3.02, 7.11], [5.011, 2.562, 11.554], [1.99, 4.456, 9.221], [0.182, 9.459, 6.188], [2.316, 7.725, 5.891], [6.136, 0.165, 7.858], [9.752, 8.157, 5.851], [8.655, 4.036, 7.415], [6.038, 0.501, 6.298], [3.855, 8.676, 12.398], [9.465, 2.635, 5.421], [2.574, 5.612, 10.23], [4.958, 1.707, 6.172], [1.26, 6.576, 5.472], [10.224, 6.617, 6.036], [5.401, 8.595, 11.8], [6.827, 3.416, 16.017], [5.785, 2.808, 10.121], [8.691, 0.311, 12.092], [5.891, 5.716, 7.14], [1.317, 1.88, 8.439], [0.708, 3.971, 6.943], [6.568, 0.0, 9.443], [7.568, 2.005, 16.18], [0.189, 0.71, 8.598], [9.818, 6.382, 7.608], [4.789, 1.86, 18.158], [0.458, 9.828, 7.764], [9.933, 0.17, 5.473], [6.764, 1.534, 10.032], [9.016, 1.282, 6.189], [5.085, 2.392, 14.139], [6.062, 6.858, 5.966], [9.33, 8.474, 11.227], [9.345, 1.273, 7.81], [4.539, 5.926, 8.031], [3.123, 7.098, 9.779], [2.402, 7.455, 7.501], [0.231, 4.592, 14.752], [9.585, 5.311, 5.298], [2.589, 9.106, 13.381], [1.515, 5.743, 11.413], [4.741, 8.423, 7.552], [5.629, 6.99, 11.267], [9.147, 10.006, 10.779], [5.104, 2.772, 8.654], [5.355, 5.411, 11.365], [5.697, 9.625, 5.475], [1.774, 3.389, 8.008], [2.616, 8.292, 14.833], [5.662, 4.224, 6.54], [5.491, 4.799, 12.865], [3.788, 7.325, 8.308], [8.052, 9.901, 9.568], [4.464, 4.433, 23.366], [7.964, 9.685, 23.384], [6.214, 1.768, 22.269], [7.964, 0.653, 21.991], [2.697, 6.78, 20.106], [7.572, 7.207, 17.668], [6.216, 8.391, 23.753], [4.465, 3.18, 21.781], [7.968, 8.435, 21.798], [8.301, 5.606, 15.31], [0.272, 10.107, 16.232], [6.212, 5.58, 23.798], [6.211, 0.334, 23.805], [0.604, 1.514, 13.867], [6.631, 2.008, 20.072], [1.243, 4.136, 16.472], [4.324, 8.057, 19.621], [6.954, 5.529, 16.738], [3.116, 0.286, 16.71], [4.464, 0.652, 21.984], [1.655, 0.982, 15.418], [0.913, 2.908, 19.708], [4.464, 9.687, 23.38], [0.964, 0.654, 21.984], [0.964, 4.434, 23.371], [8.244, 3.435, 19.694], [4.466, 8.432, 21.797], [6.601, 0.71, 18.582], [7.963, 4.433, 23.369], [1.881, 4.22, 18.484], [2.714, 0.337, 23.802], [8.452, 10.0, 18.604], [6.14, 7.109, 20.154], [2.767, 2.182, 20.164], [2.716, 7.023, 22.278], [9.711, 3.141, 23.744], [4.113, 7.261, 17.764], [1.077, 0.963, 18.783], [3.097, 0.765, 18.649], [0.759, 6.415, 19.163], [9.717, 8.393, 23.754], [7.802, 8.109, 19.365], [10.008, 4.478, 19.628], [2.844, 0.133, 13.9], [7.965, 5.908, 21.986], [9.713, 1.771, 22.273], [5.938, 9.419, 19.029], [9.716, 7.024, 22.279], [2.716, 5.582, 23.799], [3.31, 9.693, 19.654], [9.626, 1.927, 20.065], [9.588, 7.214, 19.996], [2.653, 5.915, 16.053], [2.715, 3.141, 23.736], [0.96, 3.181, 21.787], [9.715, 0.336, 23.805], [2.714, 1.77, 22.267], [7.964, 3.181, 21.784], [8.266, 2.019, 17.731], [9.714, 5.581, 23.799], [0.966, 5.906, 21.985], [0.35, 5.885, 17.202], [0.964, 8.432, 21.797], [9.967, 0.639, 17.734], [0.964, 9.688, 23.38], [6.215, 7.024, 22.277], [6.213, 3.139, 23.738], [1.284, 7.541, 16.23], [7.154, 4.6, 18.561], [0.332, 2.342, 16.771], [4.466, 5.906, 21.98], [2.714, 8.394, 23.751], [7.412, 3.121, 12.756], [8.598, 4.478, 11.496], [10.108, 3.187, 11.794], [5.019, 9.323, 15.397], [10.327, 7.25, 14.868], [9.325, 5.992, 12.88], [4.706, 2.72, 16.164], [0.256, 7.235, 11.821], [6.444, 0.828, 16.482], [2.04, 2.848, 12.33], [10.448, 0.308, 10.132], [2.66, 2.878, 15.634], [1.167, 8.062, 18.104], [9.224, 1.988, 13.191], [8.719, 9.162, 14.007], [4.784, 4.719, 17.038], [8.527, 1.385, 15.079], [4.476, 4.332, 19.586]]}, "structure_after_r2SCAN": {"cell_angstrom": [10.5, 10.5, 29.0], "elements": "Si O O O O O Si Si Si O O Si O O O O Si O Si O O Si Si O O O Si O O Si O O Si Si O Si O Si O O Si Si Si O O O O O Si O O O O O O O O O Si O O O Si O Si O Si O O O Si O Hf Hf Hf O O O O O O O O O O O O Hf Hf Hf O O Hf Hf Hf O Hf Hf O Hf Hf O O O O O Hf O O O Hf Hf O Hf O O O Hf O Hf O O O O O O O O Hf O O O O O O Hf Hf Hf O Hf O O O O O In O Ba O O In In O Ba O O O In Ba O O Ba", "tags": "111000101110100101011000000101000111100011001001010100101011011010010101222211222112211111121122212121211122111121112212211112222212212122211122111111111111111111", "positions_angstrom": [[9.875, 5.377, 14.329], [9.152, 5.355, 9.787], [5.682, 9.441, 10.355], [1.648, 9.165, 5.572], [3.771, 7.743, 5.195], [7.476, 1.032, 5.836], [5.911, 2.997, 12.819], [8.667, 5.42, 8.249], [4.416, 5.624, 16.292], [6.499, 8.684, 12.904], [6.554, 4.226, 10.326], [5.131, 8.196, 5.982], [1.275, 8.447, 12.464], [7.151, 5.95, 8.129], [3.136, 3.356, 7.138], [4.078, 4.845, 10.727], [9.757, 3.975, 6.226], [5.703, 6.038, 15.388], [4.71, 3.02, 7.11], [5.08, 2.465, 11.445], [2.028, 4.461, 9.197], [0.182, 9.459, 6.188], [2.316, 7.725, 5.891], [6.136, 0.165, 7.858], [9.752, 8.157, 5.851], [8.655, 4.036, 7.415], [6.038, 0.501, 6.298], [4.008, 8.291, 12.21], [9.465, 2.635, 5.421], [2.714, 5.537, 10.217], [4.958, 1.707, 6.172], [1.26, 6.576, 5.472], [10.224, 6.617, 6.036], [5.56, 8.381, 11.661], [6.969, 2.816, 15.821], [5.879, 2.695, 10.048], [8.753, 0.008, 12.02], [5.891, 5.716, 7.14], [1.317, 1.88, 8.439], [0.708, 3.971, 6.943], [6.638, -0.099, 9.395], [7.784, 1.45, 15.949], [0.189, 0.71, 8.598], [9.818, 6.382, 7.608], [5.098, 1.238, 17.866], [0.458, 9.828, 7.764], [9.933, 0.17, 5.473], [6.862, 1.432, 9.962], [9.016, 1.282, 6.189], [5.066, 2.286, 13.948], [6.062, 6.858, 5.966], [9.403, 8.243, 10.963], [9.345, 1.273, 7.81], [4.539, 5.926, 8.031], [3.149, 7.063, 9.78], [2.402, 7.455, 7.501], [0.569, 4.284, 14.526], [9.585, 5.311, 5.298], [2.701, 8.644, 13.149], [1.727, 5.588, 11.472], [4.741, 8.423, 7.552], [5.873, 6.831, 11.067], [9.206, 9.796, 10.654], [5.104, 2.772, 8.654], [5.552, 5.275, 11.233], [5.697, 9.625, 5.475], [1.774, 3.389, 8.008], [2.748, 7.796, 14.571], [5.662, 4.224, 6.54], [5.695, 4.656, 12.726], [3.788, 7.325, 8.308], [8.112, 9.775, 9.436], [4.768, 3.79, 23.043], [8.268, 9.042, 23.061], [6.518, 1.126, 21.946], [8.268, 0.01, 21.669], [3.043, 6.204, 19.814], [7.867, 6.614, 17.361], [6.519, 7.748, 23.43], [4.769, 2.537, 21.458], [8.271, 7.792, 21.476], [8.567, 4.9, 15.107], [0.434, 9.776, 16.002], [6.516, 4.937, 23.476], [6.514, -0.309, 23.482], [0.829, 1.364, 13.792], [6.902, 1.361, 19.792], [1.427, 3.696, 16.355], [4.646, 7.474, 19.326], [7.182, 4.946, 16.498], [3.386, -0.208, 16.422], [4.768, 0.01, 21.661], [1.893, 0.466, 15.159], [1.18, 2.352, 19.306], [4.767, 9.044, 23.058], [1.267, 0.011, 21.662], [1.268, 3.791, 23.049], [8.515, 2.828, 19.394], [4.77, 7.79, 21.475], [6.853, 0.087, 18.296], [8.266, 3.79, 23.047], [2.155, 3.909, 18.327], [3.018, -0.306, 23.479], [8.725, 9.388, 18.37], [6.437, 6.472, 19.836], [3.053, 1.653, 19.789], [3.019, 6.38, 21.956], [10.014, 2.498, 23.422], [4.376, 6.786, 17.423], [1.392, 0.248, 18.567], [3.368, 0.163, 18.392], [1.092, 5.863, 18.94], [10.021, 7.75, 23.432], [8.098, 7.487, 19.083], [10.245, 3.874, 19.41], [2.963, -0.338, 13.678], [8.268, 5.265, 21.663], [10.017, 1.128, 21.95], [6.246, 8.777, 18.72], [10.019, 6.381, 21.957], [3.02, 4.939, 23.476], [3.649, 9.118, 19.4], [9.912, 1.288, 19.698], [9.871, 6.607, 19.709], [2.879, 5.391, 15.793], [3.019, 2.498, 23.414], [1.263, 2.538, 21.464], [10.019, -0.307, 23.483], [3.018, 1.127, 21.945], [8.267, 2.538, 21.461], [8.452, 1.446, 17.505], [10.018, 4.938, 23.476], [1.269, 5.263, 21.662], [0.528, 5.412, 17.002], [1.268, 7.789, 21.475], [10.188, 0.125, 17.664], [1.268, 9.045, 23.057], [6.518, 6.381, 21.955], [6.516, 2.496, 23.416], [1.496, 7.009, 16.012], [7.395, 4.01, 18.304], [0.507, 2.092, 17.116], [4.769, 5.263, 21.658], [3.018, 7.751, 23.429], [7.525, 2.842, 12.632], [8.688, 4.191, 11.372], [10.261, 2.969, 11.621], [5.185, 8.712, 15.217], [10.388, 6.865, 14.797], [9.462, 5.666, 12.746], [4.863, 2.194, 15.988], [0.23, 6.922, 11.543], [6.79, 0.149, 16.164], [2.229, 3.077, 12.579], [10.46, 0.225, 10.103], [2.785, 2.373, 15.547], [1.5, 7.529, 17.871], [9.453, 1.693, 12.978], [8.864, 8.889, 13.986], [4.986, 4.191, 16.824], [8.823, 1.03, 14.84], [4.763, 3.771, 19.342]]}, "run_times": ["melt and quench of 2 cells with the learned potential PET-MAD, 64 runs (162 atoms): 2,210 to 11,181 s each on 4 vCPUs (AMD EPYC, Intel Xeon).", "r²SCAN relaxation, 127 runs (162 atoms): 112 to 1,257 s each on 16 vCPUs (AMD EPYC, Intel Xeon).", "HSE06 single point, 4 runs (162 atoms): 539 to 985 s each on 16 vCPUs (AMD EPYC, Intel Xeon)."]}